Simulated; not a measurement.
{"formula": "Cr2C", "space_group": "P-3m1", "property": "magnetocrystalline anisotropy and orbital moments", "method": {"name": "r²SCAN with spin–orbit coupling, in the projected form, by second variation, summed by tetrahedra", "program": "dft", "known_error": "On 20 ferromagnetic metals in our tests, given their measured structures and orders, it had the measured easy direction for 16 and the anisotropy constant within a factor of two for 10, but another order can reverse its sign. r²SCAN has no unique form for spins that can tilt. On 60 random magnets with small cells, in the DFT code but with smearing, older PAW data and coarser k-meshes, the spin–orbit part in its multicollinear form, which we trust less, differed from the projected form's by a median of 21%, and had the other sign for 6. In the projected form, second variation came within 10% of self-consistent runs for 56 of the 58 of those that had both."}, "notes": ["The anisotropy is for 0 K, and includes the dipolar energy. We haven't tested the orbital moments against measurements.", "The remaining notes are on the crystal's structure and ground state.", "r²SCAN puts the magnetic metals Cr, Fe and Co too low in energy beside many of their compounds, so one that has been made can seem unstable, most of all where that element is among its competing phases.", "r²SCAN can give a metal moments that are too large, or that the real one lacks, and can choose the wrong order."], "caution": "The crystal's structure or ground state is in some doubt; see the notes after the results.", "structure": {"cell": {"a": 2.838, "c": 4.346}, "sites": [["Cr", "2d", "1/3", "2/3", 0.2531], ["C", "1a", 0, 0, 0]], "relaxed_in": "r²SCAN", "starting_structure": "a calculated one from the Materials Project"}, "values": {"anisotropy_constant_MJ_per_m3": 0.24, "anisotropy_energy_meV_per_magnetic_atom": 0.022, "easy_axis": "[−0.05 −0.10 1]", "hard_axis": "a", "direction_is_clear_of_the_k_point_error": true, "orbital_moments_μB": {"spins along [−0.05 −0.10 1]": {"Cr": -0.006}, "spins along [0.50 1 0.03]": {"Cr": -0.006}}}, "ground_state": {"method": "r²SCAN", "program": "dft", "energy_above_hull_meV_per_atom": 82, "magnetic_order": "antiferromagnetic"}, "notes_on_the_results": {"notes": ["In the calculated order, spins are opposed in 2/3 of the Cr–Cr pairs at 2.70 Å and in 2/3 at 2.74 Å. The real crystal's pattern can be another.", "Spin–orbit coupling is added to the collinear state by second variation. In r²SCAN the spin moments within atomic spheres are Cr ±1.30, C ±0.11 μB.", "The easiest direction is [−0.05 −0.10 1]. Spins along [0.50 1 0.03] cost 0.0222 meV per magnetic atom more, and along a, the hardest, 0.0422. The barrier between the first two is K = 0.235 MJ/m³, to within about 0.006 from the k-points and how they are summed. The order has less symmetry than the crystal, and this is for the domain whose spins are reversed by the shortest step along [110] and kept by that along a.", "In meV per magnetic atom, the energy along [0.50 1 0.03] less that along [−0.05 −0.10 1] is made of +0.0173 from spin–orbit coupling in second variation with smearing, +0.0012 from removing the smearing and +0.0037 from the dipolar fields between the atoms (without a sample's shape). Half the change in each element's spin–orbit energy is Cr +0.0176, C −0.0001. That splits what two elements cause together equally between them, and would add up to the first part if second order were exact.", "Orbital moments are means over a site's atoms, projected on orthogonalised (Löwdin) atomic orbitals, in second variation, and positive where parallel to the atom's spin.", "The dipolar part is summed over the spin density of the run without spin–orbit coupling. It leaves out each atom's field on itself, taking an atom to be all the points that lie nearest to it. With touching spheres as the atoms, it would be +0.0036 meV per magnetic atom, in place of +0.0037.", "In its projected form, r²SCAN sees the spin density only along the direction that is being tested, so a tilt of the spins away from that direction has no exchange field.", "The finest k-mesh has 4,704 points. The directions' energies are summed on it by tetrahedra, which have no smearing but converge more slowly with the k-mesh. The density, the spin and orbital moments and the elements' shares have a Gaussian smearing of 0.1 eV. The PAW data and the cutoff, of 528 eV, are the defaults of the DFT code.", "The remaining notes are on the crystal's structure and ground state.", "Another structure of this formula, one built by analogy with a form of V₂C, in space group Pbcn, lies 76 meV per atom below the crystal.", "In its magnetic order, a distortion strains the crystal by up to 2.1% and shifts atoms by up to 0.02 Å, which is averaged out in the structure that is given."]}, "run_times": {"this_property": ["r²SCAN single point (6 atoms, 588 k-points, spin-polarised): 11 s on 4 vCPUs (Intel Xeon).", "NumPy and SciPy, dipolar sum over the spin density: 2 s on 4 vCPUs (Intel Xeon).", "r²SCAN single point with force-theorem magnetic anisotropy, continued from the converged state (6 atoms, 588 k-points, 4,704-point k-mesh for the non-self-consistent bands, spin-polarised): 2.8 min on 4 vCPUs (Intel Xeon).", "Together these used 12 vCPU-minutes."]}}